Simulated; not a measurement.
{"formula": "CaTa2O6", "space_group": "C2/m", "property": "refractive index and optical absorption", "method": {"name": "r²SCAN by independent particles, moved to HSE06's gap, without excitons, local fields, phonons or spin–orbit coupling", "program": "dft", "known_error": "In our tests on 54 crystals with direct gaps over 1.2 eV, it missed the refractive index measured below the gap by 3% on average, while Abbe numbers were about a quarter too high, and absorption near the edge was often only half the measured."}, "notes": ["The onsets share the error of HSE06's gap. In our tests on 35 oxides of early transition metals to which it gave over 4 eV, HSE06's gap was always wider than the measured one, mostly an edge of absorption, by 1.0 eV on average.", "Coordinates of k are in the reciprocal axes of the conventional cell.", "The remaining notes are on the crystal's structure and ground state.", "In a wide-gap oxide of Ti, V, Nb, Ta, Mo or W, the gap in r²SCAN is typically 0 to 15% below the measured edge of absorption, by our tests."], "values": {"refractive_index_at_long_wavelengths": 1.93, "electronic_permittivity": 3.71, "refractive_index_at_589_nm": 1.96, "refractive_index_at_589_nm_by_polarisation": {"along b": 1.9, "at 8° from c": 1.91, "nearly perpendicular to the bc plane": 2.05}, "birefringence_at_long_wavelengths": 0.138, "birefringence_at_589_nm": 0.147, "abbe_number": 42, "onset_of_direct_absorption_at_1_per_μm_eV": 6.24, "onset_above_band_gap_eV": 0.37, "onset_of_direct_absorption_at_10_per_μm_eV": 6.59, "direct_absorption_at_589_nm_per_μm": 0, "efficiency_of_an_ideal_solar_cell_0.5_μm_thick_by_direct_absorption_percent": 0.0}, "structure": {"cell": {"a": 9.976, "b": 3.817, "c": 7.241, "beta": 116.1}, "sites": [["Ca", "2a", 0, 0, 0], ["Ta", "4i", 0.1785, 0, 0.626], ["O", "4i", 0.0158, 0, 0.6862], ["O", "4i", 0.2995, 0, 0.4336], ["O", "4i", 0.3369, 0, 0.8786]], "relaxed_in": "r²SCAN", "starting_structure": "a calculated one from the Alexandria database"}, "ground_state": {"method": "r²SCAN", "program": "dft", "energy_above_hull_meV_per_atom": 46, "magnetic_order": "none"}, "notes_on_the_results": {"notes": ["Every transition is moved up by 1.11 eV, which makes the least direct gap 5.87 eV, as in HSE06. That is also its band gap.", "The transition across r²SCAN's least direct gap, at the zone-boundary point k = (1, 0, 0), is weak: its Kane energy 2|p|²/m is 0.11 eV, as a mean over polarisations. The first transition at that point whose mean Kane energy is 1 eV or more lies 0.89 eV higher.", "Direct absorption that is under 1 per μm, but can still matter in a thick piece, begins at the least direct gap of 5.87 eV.", "Some polarisation reaches 1 per μm at 6.20 eV, and at 6.37 eV all of them do, a spread of 0.18 eV. The first polarisation lies perpendicular to the bc plane and the last at 3° from c, 85° apart.", "Up to 13 eV, the mean ε₂, smoothed, has peaks of 6.7 at 7.6 eV, 4.7 at 9.9 eV and 4.9 at 11.3 eV.", "The remaining notes are on the crystal's structure and ground state.", "The crystal lies 46 meV per atom above another structure of this formula, a measured one (COD 9012587) in space group Pnma."]}, "run_times": {"this_property": ["HSE06 single point with band energies (9 atoms, 50 k-points, bands at 7 k-points): 13 s on 16 vCPUs (AMD EPYC).", "r²SCAN single point with independent-particle optics, 2 runs (9 atoms, 120 k-points): 8 s (1 k-point for the optics, 33 empty bands) and 94 s (43 empty bands) on 4 vCPUs (Intel Xeon).", "Together these used 10 vCPU-minutes."]}}